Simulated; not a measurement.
{"formula": "C16H20Br6N6O2Re", "space_group": "P-1", "property": "magnetocrystalline anisotropy and orbital moments", "method": {"name": "r²SCAN with spin–orbit coupling, in the projected form, by second variation", "program": "dft", "known_error": "On insulators with first-row d³ or high-spin d⁵ ions in our tests, it missed the measured anisotropy by up to 0.35 meV per magnetic atom. On eight of those in the DFT code, second variation missed by up to 0.13 meV, which was half of that crystal's measured value, and gave the wrong sign for one with a tiny anisotropy. r²SCAN has no unique form for spins that can tilt. On 60 random magnets with small cells, in the DFT code but with older PAW data and coarser k-meshes, the spin–orbit part in its multicollinear form, which we trust less, differed from the projected form's by a median of 21%, and had the other sign for 6. In the projected form, second variation came within 10% of self-consistent runs for 56 of the 58 of those that had both."}, "notes": ["These values belong to the calculated collinear order, which may well not be the real one, and another order would have others.", "With so heavy an element, second variation can be a third off a self-consistent result.", "With 4d and 5d ions we have set three insulators against measurements, whose sizes are uncertain by a factor of two or three. For SrRu₂O₆ and NaOsO₃ r²SCAN gave the measured easy axis, but a smaller size, by up to about five times, or fifteen with canting left out. For (NH₄)₂ReF₆, with rubidium standing in for its ammonium, it gave about twice the size that a powder's susceptibility suggests, and the other sign.", "The anisotropy is for 0 K, and includes the dipolar energy. We haven't tested the orbital moments against measurements.", "An element's sites are numbered as they come in the structure.", "The remaining notes are on the crystal's structure and ground state.", "Without a U, the gap in r²SCAN+rVV10 of a compound with moments on an open d shell can be several times too narrow.", "With spin–orbit coupling a gap in r²SCAN+rVV10 is usually too narrow, so it needn't be nearer the real one than the gap without.", "The magnetic orders were compared without spin–orbit coupling, which is strong on Re, and can change which is lowest.", "r²SCAN+rVV10 can choose the wrong magnetic order, or give one to a crystal that really has none."], "caution": "The crystal's structure or ground state is in some doubt; see the notes after the results.", "values": {"anisotropy_constant_MJ_per_m3": 0.3, "anisotropy_energy_meV_per_magnetic_atom": 1.2, "easy_axis": "[1 −0.25 0.21]", "hard_axis": "[0.13 1 −0.13]", "direction_is_clear_of_the_known_error": true, "spin_magnetisation_T": 0.06, "orbital_moments_μB": {"spins along [1 −0.25 0.21]": {"Re": -0.056, "Br1": 0.015, "Br2": 0.018, "Br3": 0.003}, "spins along [−0.56 −0.15 1]": {"Re": -0.058, "Br1": 0.018, "Br2": 0.0, "Br3": 0.015}}}, "structure": {"cell": {"a": 8.13, "b": 8.818, "c": 9.605, "alpha": 70.44, "beta": 70.93, "gamma": 82.78}, "sites": [["Re", "1a", 0, 0, 0], ["C", "2i", 0.1852, 0.2794, 0.2884], ["C", "2i", 0.2267, 0.6365, 0.4226], ["C", "2i", 0.2368, 0.5005, 0.5441], ["C", "2i", 0.2927, 0.7862, 0.4017], ["C", "2i", 0.3159, 0.5211, 0.6454], ["C", "2i", 0.3711, 0.8062, 0.5016], ["C", "2i", 0.3803, 0.6697, 0.6253], ["C", "2i", 0.4888, 0.2364, 0.2098], ["O", "2i", 0.3311, 0.1782, 0.3155], ["N", "2i", 0.3485, 0.4205, 0.7768], ["N", "2i", 0.4237, 0.4925, 0.8382], ["N", "2i", 0.4431, 0.6426, 0.7478], ["H", "2i", 0.0708, 0.2218, 0.3802], ["H", "2i", 0.1653, 0.6313, 0.3396], ["H", "2i", 0.1732, 0.2885, 0.1757], ["H", "2i", 0.1865, 0.3848, 0.5624], ["H", "2i", 0.1978, 0.3997, 0.2926], ["H", "2i", 0.2792, 0.8887, 0.3049], ["H", "2i", 0.3199, 0.3001, 0.8344], ["H", "2i", 0.4183, 0.9216, 0.4859], ["H", "2i", 0.4159, 0.8626, 0.787], ["H", "2i", 0.4837, 0.2963, 0.0916], ["Br", "2i", 0.0775, 0.7044, 0.0429], ["Br", "2i", 0.1151, 0.0534, 0.7112], ["Br", "2i", 0.297, 0.0508, 0.0006]], "relaxed_in": "r²SCAN+rVV10", "starting_structure": "a measured one from the Crystallography Open Database"}, "ground_state": {"method": "r²SCAN+rVV10", "program": "dft", "energy_above_hull_meV_per_atom": 308, "magnetic_order": "ferromagnetic", "kind_of_order_is_decided_in_this_method": false}, "notes_on_the_results": {"notes": ["Spin–orbit coupling is added to the collinear state by second variation. In r²SCAN the spin moments within atomic spheres are Re 1.98, Br1 0.04, Br2 0.04 μB. Without spin–orbit coupling, and on a rough k-mesh, the gap is about 2.0 eV.", "The easiest direction is [1 −0.25 0.21]. Spins along [−0.56 −0.15 1] cost 1.15 meV per magnetic atom more, and along [0.13 1 −0.13], the hardest, 1.37. The barrier between the first two is K = 0.301 MJ/m³, to within about 0.002 from the k-points and their smearing.", "In meV per magnetic atom, the energy along [−0.56 −0.15 1] less that along [1 −0.25 0.21] is made of +1.15 from spin–orbit coupling in second variation and +0.00 from the dipolar fields between the atoms (without a sample's shape). Half the change in each element's spin–orbit energy is Re +0.21, C +0.00, O +0.00, N +0.00, H +0.00, Br +0.60. That splits what two elements cause together equally between them, and would add up to the first part if second order were exact.", "Orbital moments are means over a site's atoms, projected on orthogonalised (Löwdin) atomic orbitals, in second variation, and positive where parallel to the atom's spin.", "The anisotropy field 2|K|/M would be 13.3 T and the hardness 10.78, but no field, magnetic hardness or energy product is given as a value where μ₀M is under 0.2 T.", "The dipolar part is summed over the spin density of the run without spin–orbit coupling. It leaves out each atom's field on itself, taking an atom to be all the points that lie nearest to it.", "In its projected form, r²SCAN sees the spin density only along the direction that is being tested, so a tilt of the spins away from that direction has no exchange field.", "The finest k-mesh has 144 points, with a smearing of 0.05 eV. The directions are compared by their free energies at that smearing. The PAW data and the cutoff, of 594 eV, are the defaults of the DFT code.", "The remaining notes are on the crystal's structure and ground state.", "The magnetic order is undecided, since the lowest states are too close to rank with confidence. The spins lie 8.1 Å or more apart and hardly couple, so they would be paramagnetic at all but the lowest temperatures."]}, "run_times": {"this_property": ["r²SCAN single point (51 atoms, 18 k-points, spin-polarised): 26 s on 8 vCPUs (Intel Xeon).", "NumPy and SciPy, dipolar sum over the spin density: 76 s on 8 vCPUs (Intel Xeon).", "r²SCAN single point with force-theorem magnetic anisotropy, continued from the converged state, 2 runs (51 atoms, 18 k-points, spin-polarised): 92 s and 4.5 min (144-point k-mesh for the non-self-consistent bands) on 8 vCPUs (Intel Xeon).", "Together these used 62 vCPU-minutes."]}}